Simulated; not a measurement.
{"formula": "Ba3Mn3N5", "space_group": "P-1", "property": "relaxed structure and formation energy", "method": {"name": "r²SCAN", "program": "dft", "known_error": "On compounds other than oxides and halides in our tests, it missed measured formation enthalpies by 0.06 eV per atom and volumes by 1.6% on average. Its competing phases and elements may have used any of our builds. Put on one zero, their energies agreed within 0.13 meV per atom in nine of ten, but about one magnetic run in fifty ended in another state."}, "notes": ["A learned potential took the relaxation's first steps, and DFT finished it. No distortion of lower symmetry was looked for, except any that an order of spins or orbitals brings, so the crystal may be unstable against one.", "The hull is built from a list of measured and predicted phases of these elements, in the same method. Most of those were relaxed by a learned potential and then loosely by DFT, which in a few left the potential's cell as it was.", "In our tests the cohesive energies of 22 transition metals missed by 0.4 eV per atom on average, and a compound carries its elements' errors in proportion.", "A label such as Ba1 counts that element's sites, in the structure's order.", "The formation energy is relative to bcc Ba, antiferromagnetic δ-Mn (lower in r²SCAN than its usual form) and N₂ molecules.", "Its gap is called direct or indirect in the zone of the magnetic cell, which is twice as large as the crystal's primitive cell and folds its bands.", "r²SCAN can choose the wrong magnetic order, or give one to a crystal that really has none."], "caution": "Some of these results are doubtful; see the notes after them.", "structure": {"cell": {"a": 5.923, "b": 8.029, "c": 8.866, "alpha": 103.99, "beta": 105.7, "gamma": 102.61}, "sites": [["Ba", "2i", 0.1714, 0.3678, 0.3833], ["Ba", "2i", 0.2041, 0.2246, 0.733], ["Ba", "2i", 0.2548, 0.9189, 0.1104], ["Mn", "2i", 0.2024, 0.4885, 0.0905], ["Mn", "2i", 0.4001, 0.8392, 0.4876], ["Mn", "2i", 0.415, 0.6758, 0.8258], ["N", "2i", 0.1752, 0.5759, 0.8959], ["N", "2i", 0.2604, 0.2447, 0.0562], ["N", "2i", 0.2751, 0.0213, 0.4424], ["N", "2i", 0.3477, 0.6689, 0.3079], ["N", "2i", 0.3338, 0.7467, 0.6486]], "relaxed_in": "r²SCAN", "before_relaxation": {"source": "a calculated one from the Alexandria database", "space_group": "P-1", "cell": {"a": 5.925, "b": 7.937, "c": 8.802, "alpha": 103.84, "beta": 104.07, "gamma": 104.33}, "sites": [["Ba", "2i", 0.1627, 0.3622, 0.3874], ["Ba", "2i", 0.2121, 0.2257, 0.7392], ["Ba", "2i", 0.262, 0.9297, 0.1124], ["Mn", "2i", 0.1756, 0.4938, 0.0944], ["Mn", "2i", 0.3975, 0.8378, 0.4837], ["Mn", "2i", 0.4108, 0.6604, 0.8231], ["N", "2i", 0.1606, 0.5722, 0.9059], ["N", "2i", 0.261, 0.2796, 0.0718], ["N", "2i", 0.2713, 0.0213, 0.4487], ["N", "2i", 0.3204, 0.6659, 0.2938], ["N", "2i", 0.3538, 0.7293, 0.6418]]}}, "values": {"formation_energy_eV_per_atom": -0.715, "energy_above_hull_meV_per_atom": 62, "cohesive_energy_eV_per_atom": 4.33, "band_gap_eV": 0.23, "gap_is_direct": false, "least_direct_gap_eV": 0.27, "density_g_per_cm3": 5.72, "volume_Å3_per_atom": 17.06, "magnetic_order": "antiferromagnetic", "kind_of_order_is_decided_in_this_method": true, "net_moment_μB_per_formula_unit": 0.0, "dimensions_of_bonding": 3, "is_polar": false, "nearest_neighbours_Å": {"Mn–N": 1.73, "Ba–N": 2.73}, "neighbours": {"Ba1": "7 N at 2.73 to 3.32 Å and 1 Mn at 3.02 Å [1 more N at 3.50 Å]", "Ba2": "5 N at 2.75 to 2.91 Å [1 more N at 3.50 Å]", "Ba3": "6 N at 2.77 to 3.04 Å", "Mn1": "4 N at 1.94 to 2.23 Å and 2 Mn at 2.57 and 2.88 Å [MnN₄, with angles of 94 to 120°]", "Mn2": "4 N (1 at 1.73 and 3 at 1.85 Å) and 1 Mn at 2.52 Å [MnN₄ tetrahedron, angles 94 to 120°]", "Mn3": "3 N (1 at 1.78, 1 at 1.80 and 1 at 1.81 Å) and 1 Mn at 2.88 Å [MnN₃ trigonal plane]", "N1": "3 Mn (1 at 1.81, 1 at 1.99 and 1 at 2.23 Å) and 3 Ba (1 at 2.80, 1 at 2.91 and 1 at 2.96 Å)", "N2": "2 Mn at 1.80 and 2.03 Å (97° apart) and 4 Ba at 2.75 to 3.06 Å", "N3": "2 Mn at 1.85 Å (86° apart) and 4 Ba at 2.82 to 3.11 Å", "N4": "2 Mn at 1.73 and 1.94 Å (164° apart) and 3 Ba (1 at 2.73, 1 at 2.76 and 1 at 3.01 Å)", "N5": "2 Mn at 1.78 and 1.85 Å (154° apart) and 4 Ba at 2.85 to 3.32 Å"}, "shortest_distances_of_other_pairs_Å": {"Ba–Ba": 3.48}, "lowest_mixture_of_other_formulas": [{"formula": "BaMnN2", "space_group": "Cmce", "share_of_atoms": 0.436, "formation_energy_eV_per_atom": -0.817, "structure_is_from": "the Materials Project"}, {"formula": "Ba3MnN3", "space_group": "P6_3/m", "share_of_atoms": 0.382, "formation_energy_eV_per_atom": -0.825, "structure_is_from": "the Materials Project"}, {"formula": "Mn3N2", "space_group": "I4/mmm", "share_of_atoms": 0.182, "formation_energy_eV_per_atom": -0.585, "structure_is_from": "the Materials Project"}], "energy_above_that_mixture_meV_per_atom": 62}, "notes_on_the_results": {"notes": ["Through its 7 N, Ba1 shares faces with 1 Ba and 1 Mn, edges with 3 Ba and 4 Mn, and corners with 10 Ba and 4 Mn. Through its 5 N, Ba2 shares edges with 2 Ba and 2 Mn, and corners with 9 Ba (Ba–N–Ba 72 to 166°) and 7 Mn. Through its 6 N, Ba3 shares a face with 1 Ba, edges with 3 Ba and 5 Mn, and corners with 7 Ba (Ba–N–Ba 79 to 166°) and 3 Mn. Through its 4 N, Mn1 shares a face with 1 Ba, edges with 3 Ba and 1 Mn, and corners with 4 Ba and 4 Mn (Mn–N–Mn 97 to 164°). Through its 4 N, Mn2 shares edges with 5 Ba and 1 Mn, and corners with 5 Ba and 2 Mn (Mn–N–Mn 154 to 164°). Through its 3 N, Mn3 shares edges with 3 Ba, and corners with 5 Ba and 4 Mn (Mn–N–Mn 97 to 155°).", "No other structure of this formula was found to lie lower.", "Calculated moments can open a gap as narrow as this crystal's in one that is really a metal, as r²SCAN's do in TaSe₂, though a real gap may also be wider."]}, "run_times": {"relaxation_and_ground_state": ["The learned potential PET-OMat, first guess at the structure, which DFT may not use (22 atoms): 13 s on 4 vCPUs (AMD EPYC).", "r²SCAN single point (22 atoms, 36 k-points, spin-polarised): 4.9 min on 16 vCPUs (AMD EPYC).", "r²SCAN relaxation, 13 runs (spin-polarised): from 37 s (22 atoms, 112 k-points, 2 steps) to 3.3 min (44 atoms, 60 k-points, 7 steps) on 16 vCPUs, summing to 27 min.", "r²SCAN single point, 82 runs: from 18 s (22 atoms, 140 k-points, light settings) to 2.6 min (44 atoms, 140 k-points, spin-polarised) on 16 vCPUs, summing to 65 min.", "r²SCAN single point with band energies, 3 runs (44 atoms, 60 k-points, spin-polarised): from 73 s (bands at 15 k-points) to 3.2 min (bands at 118 k-points) on 16 vCPUs (AMD EPYC), summing to 6.0 min.", "Together these used 27 vCPU-hours."]}}